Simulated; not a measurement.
{"formula": "SrZnSbO", "space_group": "P3m1", "property": "relaxed structure and formation energy", "method": {"name": "r²SCAN+rVV10", "program": "dft"}, "notes": ["A learned potential took the relaxation's first steps, and DFT finished it. No distortion of lower symmetry was looked for, except any that an order of spins or orbitals brings, so the crystal may be unstable against one.", "The values with spin–orbit coupling rest on a further run, with no atom moved. All the others leave it out.", "The hull is built from a list of measured and predicted phases of these elements, in the same method. Most of those were relaxed by a learned potential and then loosely by DFT, which in a few left the potential's cell as it was.", "The states at the Fermi level are averaged over about 0.1 eV.", "Our list of phases has no other structure of this formula, so none was compared."], "structure": {"cell": {"a": 3.97, "c": 6.745}, "sites": [["Sr", "1a", 0, 0, 0], ["Zn", "1b", "1/3", "2/3", 0.3867], ["Sb", "1c", "2/3", "1/3", 0.5896], ["O", "1b", "1/3", "2/3", 0.1074]], "relaxed_in": "r²SCAN+rVV10", "before_relaxation": {"source": "a calculated one from the Alexandria database", "space_group": "P3m1", "cell": {"a": 3.998, "c": 6.923}, "sites": [["Sr", "1a", 0, 0, 0], ["Zn", "1b", "1/3", "2/3", 0.3864], ["Sb", "1c", "2/3", "1/3", 0.5916], ["O", "1b", "1/3", "2/3", 0.1081]]}}, "values": {"formation_energy_eV_per_atom": -1.458, "energy_above_hull_meV_per_atom": 107, "cohesive_energy_eV_per_atom": 3.78, "band_gap_eV": 0.0, "states_at_fermi_level_per_eV_per_atom": 0.3, "unenhanced_sommerfeld_coefficient_mJ_per_K2_per_mol_of_atoms": 0.71, "density_g_per_cm3": 5.25, "volume_Å3_per_atom": 23.01, "magnetic_order": "none", "formation_energy_with_spin_orbit_eV_per_atom": -1.459, "band_gap_with_spin_orbit_eV": 0.0, "states_at_fermi_level_with_spin_orbit_per_eV_per_atom": 0.3, "dimensions_of_bonding": 3, "is_polar": true, "nearest_neighbours_Å": {"Zn–O": 1.88, "Sr–O": 2.4, "Zn–Sb": 2.67}, "neighbours": {"Sr": "3 O at 2.40 Å [SrO₃, with angles of 111°]", "Zn": "1 O at 1.88 Å and 3 Sb at 2.67 Å [ZnOSb₃ tetrahedron, angles 96 to 121°]", "Sb": "3 Zn at 2.67 Å [trigonal pyramid]", "O": "1 Zn at 1.88 Å and 3 Sr at 2.40 Å [OZnSr₃ tetrahedron]"}, "shortest_distances_of_other_pairs_Å": {"Sr–Zn": 3.47, "Sr–Sb": 3.59, "Sr–Sr": 3.97, "Zn–Zn": 3.97, "Sb–Sb": 3.97}, "lowest_mixture_of_other_formulas": [{"formula": "Sr2Zn2Sb2O", "space_group": "P6_3/mmc", "share_of_atoms": 0.583, "formation_energy_eV_per_atom": -1.324, "structure_is_by_analogy": true}, {"formula": "SrZnO2", "space_group": "Pnma", "share_of_atoms": 0.333, "formation_energy_eV_per_atom": -2.378, "structure_is_from": "the Materials Project"}, {"formula": "Sb", "share_of_atoms": 0.083}], "energy_above_that_mixture_meV_per_atom": 107}, "notes_on_the_results": {"notes": ["Through its 3 O, Sr shares corners with 6 Sr (Sr–O–Sr 111°). That count leaves out Zn and Sb.", "The strongest bonds, judged by their lengths, form a three-dimensional network only if contacts that aren't among the listed neighbours are counted too, of which the shortest is Sr–Sb at 3.59 Å.", "The formation energy is relative to fcc Sr (ferromagnetic in r²SCAN+rVV10, unlike the real metal; the moments lower that metal by about 8 meV per Sr atom), hcp Zn, rhombohedral Sb and O₂ molecules.", "No moments survive from a start with parallel spins."], "on_the_method": {"known_error": "On compounds with a large volume per atom in our tests, it missed measured formation enthalpies by 0.06 eV per atom and volumes by 1.7% on average. Its competing phases and elements may have used any of our builds. Put on one zero, their energies agreed within 0.13 meV per atom in nine of ten, but about one magnetic run in fifty ended in another state."}}, "run_times": {"relaxation_and_ground_state": ["The learned potential PET-MAD, first guess at the structure, which DFT may not use (4 atoms): 12 s on 4 vCPUs (AMD EPYC).", "r²SCAN+rVV10 single point, 3 runs (4 atoms): from 7 s (450 k-points, light settings) to 11 s (450 k-points, spin-polarised, light settings) on 4 vCPUs (AMD EPYC), summing to 27 s.", "r²SCAN+rVV10 relaxation (4 atoms, 450 k-points, 5 steps): 16 s on 4 vCPUs (AMD EPYC).", "r²SCAN+rVV10 relaxation (4 atoms, 2,890 k-points, 5 steps): 21 s on 16 vCPUs (AMD EPYC).", "r²SCAN+rVV10 single point with band energies (4 atoms, 576 k-points, bands at 320 k-points): 14 s on 4 vCPUs (AMD EPYC).", "r²SCAN+rVV10 single point with density of states (4 atoms, 1,944 k-points): 14 s on 16 vCPUs (AMD EPYC).", "r²SCAN+rVV10+SOC single point with density of states (4 atoms, 1,944 k-points): 24 s on 16 vCPUs (AMD EPYC).", "Together these used 20 vCPU-minutes."]}}